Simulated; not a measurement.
{"formula": "PbRhTeO6", "space_group": "P-31c", "property": "relaxed structure and formation energy", "method": {"name": "r²SCAN", "program": "dft", "known_error": "On oxides and halides in our tests, it missed measured formation enthalpies by 0.07 eV per atom and volumes by 1% on average. Its competing phases and elements may have used any of our builds. Put on one zero, their energies agreed within 0.13 meV per atom in nine of ten, but about one magnetic run in fifty ended in another state."}, "notes": ["A learned potential took the relaxation's first steps, and DFT finished it. No distortion of lower symmetry was looked for, except any that an order of spins or orbitals brings, so the crystal may be unstable against one.", "The values with spin–orbit coupling rest on a further run, with no atom moved and the spins started along c. All the others leave it out. In our tests on four compounds of Pb, formation energies lay 0.12 eV per atom below measured enthalpies on average without the coupling, and 0.03 below with it.", "The hull is built from a list of measured and predicted phases of these elements, in the same method. Most of those were relaxed by a learned potential and then loosely by DFT, which in a few left the potential's cell as it was.", "In our tests the cohesive energies of 22 transition metals missed by 0.4 eV per atom on average, and a compound carries its elements' errors in proportion.", "Without spin–orbit coupling, which lowers free atoms of Tl, Pb, Bi and Po, the cohesive energy is too high.", "The formation energy is relative to fcc Pb, fcc Rh, trigonal Te and O₂ molecules.", "Our list of phases has no other structure of this formula, so none was compared.", "Its gap is called direct or indirect in the zone of the magnetic cell, which is twice as large as the crystal's primitive cell and folds its bands.", "The magnetic orders were compared without spin–orbit coupling, which is strong on Rh, and can change which is lowest.", "r²SCAN can choose the wrong magnetic order, or give one to a crystal that really has none."], "caution": "Some of these results are doubtful; see the notes after them.", "values": {"formation_energy_eV_per_atom": -1.096, "energy_above_hull_meV_per_atom": 19, "cohesive_energy_eV_per_atom": 4.16, "band_gap_eV": 0.16, "gap_is_direct": false, "least_direct_gap_eV": 0.19, "density_g_per_cm3": 6.98, "volume_Å3_per_atom": 14.11, "magnetic_order": "antiferromagnetic", "kind_of_order_is_decided_in_this_method": true, "net_moment_μB_per_formula_unit": 0.0, "formation_energy_with_spin_orbit_eV_per_atom": -1.05, "band_gap_with_spin_orbit_eV": 0.15, "dimensions_of_bonding": 3, "is_polar": false, "nearest_neighbours_Å": {"Te–O": 1.95, "Rh–O": 1.99, "Pb–O": 2.53}, "neighbours": {"Pb": "6 O at 2.53 Å [PbO₆ octahedron, angles 85 to 95°]", "Rh": "6 O at 1.99 Å [RhO₆ octahedron, angles 79 to 96°]", "Te": "6 O at 1.95 Å [TeO₆ octahedron, angles 81 to 96°]", "O": "1 Te at 1.95 Å, 1 Rh at 1.99 Å (Te–O–Rh 100°) and 1 Pb at 2.53 Å"}, "lowest_mixture_of_other_formulas": [{"formula": "PbTeO4", "space_group": "C2/c", "share_of_atoms": 0.667, "formation_energy_eV_per_atom": -1.194, "structure_is_from": "OQMD"}, {"formula": "RhO2", "space_group": "P4_2/mnm", "share_of_atoms": 0.333, "formation_energy_eV_per_atom": -0.956, "structure_is_from": "the Materials Project"}], "energy_above_that_mixture_meV_per_atom": 19}, "structure": {"cell": {"a": 5.226, "c": 10.734}, "sites": [["Pb", "2b", 0, 0, 0], ["Rh", "2c", "1/3", "2/3", 0.25], ["Te", "2d", "2/3", "1/3", 0.25], ["O", "12i", 0.0064, 0.3792, 0.6485]], "relaxed_in": "r²SCAN", "before_relaxation": {"source": "a calculated one from the Alexandria database", "space_group": "P-31c", "cell": {"a": 5.3, "c": 10.75}, "sites": [["Pb", "2b", 0, 0, 0], ["Rh", "2c", "1/3", "2/3", 0.25], ["Te", "2d", "2/3", "1/3", 0.25], ["O", "12i", 0.0054, 0.3785, 0.6469]]}}, "notes_on_the_results": {"notes": ["Through its 6 O, Pb shares corners with 6 Rh and 6 Te. Through its 6 O, Rh shares edges with 3 Te, and corners with 6 Pb. Through its 6 O, Te shares edges with 3 Rh, and corners with 6 Pb.", "The relaxed crystal is itself among the listed phases, one from Alexandria.", "In its magnetic order, a distortion strains the crystal by up to 1.4% and shifts atoms by up to 0.05 Å, which is averaged out in the structure that is given. Before that averaging, Rh has 6 O (2 at 1.95, 1 at 2.01 and 3 at 2.02 Å).", "Spin–orbit coupling changes the gap by at most a third, and on average narrows the direct gaps by under a third of the least one, so the bands are taken not to be inverted by it. Its band edges weren't searched for again with spin–orbit coupling, so its gap with that may be too wide.", "Without a U, the gap in r²SCAN of a compound with moments on an open d shell can be several times too narrow."]}, "run_times": {"relaxation_and_ground_state": ["The learned potential PET-MAD, first guess at the structure, which DFT may not use (18 atoms): 12 s on 4 vCPUs (AMD EPYC).", "r²SCAN single point, 3 runs (18 atoms): from 13 s (150 k-points, light settings) to 28 s (75 k-points, spin-polarised, light settings) on 4 vCPUs (Intel Xeon), summing to 68 s.", "r²SCAN single point, 15 runs (spin-polarised): from 10 s (18 atoms, 75 k-points, light settings) to 3.2 min (36 atoms, 300 k-points) on 16 vCPUs, summing to 11 min.", "r²SCAN relaxation, 7 runs (spin-polarised): from 41 s (18 atoms, 384 k-points, 2 steps) to 21 min (36 atoms, 192 k-points, 8 steps) on 16 vCPUs (Intel Xeon), summing to 46 min.", "r²SCAN single point with band energies, 4 runs (36 atoms, spin-polarised): from 31 s (30 k-points, bands at 13 k-points) to 5.5 min (300 k-points, bands at 15 k-points) on 16 vCPUs (Intel Xeon), summing to 15 min.", "r²SCAN+SOC single point with band energies (36 atoms, 30 k-points, bands at 13 k-points): 64 s on 16 vCPUs (AMD EPYC).", "Together these used 20 vCPU-hours."]}}